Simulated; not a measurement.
{"formula": "RbTiO(PO4)", "space_group": "Pna2_1", "property": "point defect", "of": {"defect": "Cl on O's site", "site": ["O", "4a", 0.2227, 0.5511, 0.6837]}, "method": {"name": "HSE06 supercell at one k-point, with the atoms held where r²SCAN left them after a search in PBEsol, and corrected for its size", "program": "VASP 6.6.1, with our DFT code for the band gap and the permittivities, and pydefect 0.10.1 for the correction"}, "notes": ["Only the nearest neighbours are listed, so longer bonds may be left out.", "In such a compound of Ti, HSE06's gap may be too wide as well as too narrow, and the levels' depths err with it.", "The remaining notes are on the crystal's structure and ground state.", "In a wide-gap oxide of Ti, V, Nb, Ta, Mo or W, the gap in r²SCAN is typically 0 to 15% below the measured edge of absorption, by our tests."], "caution": "Some of these results are doubtful; see the notes after them.", "structure": {"cell": {"a": 12.981, "b": 6.525, "c": 10.551}, "sites": [["Rb", "4a", 0.1064, 0.1912, 0], ["Rb", "4a", 0.1165, 0.7828, 0.2487], ["Ti", "4a", 0.1287, 0.4986, 0.5675], ["Ti", "4a", 0.2466, 0.7622, 0.817], ["P", "4a", 0.0004, 0.3351, 0.3123], ["P", "4a", 0.1799, 0.0029, 0.5602], ["O", "4a", 0.0138, 0.4804, 0.4244], ["O", "4a", 0.0139, 0.5388, 0.6894], ["O", "4a", 0.095, 0.8035, 0.8337], ["O", "4a", 0.0978, 0.203, 0.292], ["O", "4a", 0.1133, 0.1922, 0.5887], ["O", "4a", 0.1141, 0.8136, 0.5301], ["O", "4a", 0.2208, 0.4589, 0.4306], ["O", "4a", 0.2227, 0.5511, 0.6837], ["O", "4a", 0.249, 0.4596, 0.1742], ["O", "4a", 0.2488, 0.5438, 0.9449]], "relaxed_in": "r²SCAN", "starting_structure": "a measured one from the Crystallography Open Database"}, "values": {"host_band_gap_eV": 4.79, "stable_charges": [1, 0], "transition_levels": [{"charges": "+1/0", "above_valence_band_eV": 3.56, "below_conduction_band_eV": 1.22}]}, "ground_state": {"method": "r²SCAN", "program": "our DFT code", "energy_above_hull_meV_per_atom": 0, "magnetic_order": "none"}, "notes_on_the_results": {"notes": ["Charges from +1 to −1 were calculated, in a supercell of 128 atoms whose images lie 12.4 Å apart. There, at one mean-value k-point, away from Γ, VASP relaxed 13 defect structures with PBEsol, and then, with r²SCAN, the best at each charge that the defect held. A relaxation stops, often at its first step in the second functional, once it is predicted to gain under 4 meV more in the first or 8 meV in the second, and that gain is counted. One that runs out of steps may have up to 50 meV left. The size correction (after Kumagai and Oba) uses a static permittivity of 13 to 28 by axis. Of three sites it is on the one that is lowest at a charge of +1, by 1.09 and 1.33 eV in PBEsol. Its other charges were started only there, and on another site its levels may differ. Of the ten sites that O has, only three were calculated.", "VASP then ran HSE06 on two of the defect's structures and on the perfect cell, with the atoms held. Those are the states that were stable in r²SCAN or might become so, and the hybrid hasn't tested any other charge. The valence-band top is the perfect cell's highest level, moved by r²SCAN's step from its k-point to the true top, and the gap of 4.8 eV is HSE06's by our DFT code.", "As the Fermi level rises through the gap, the defect's charge goes from +1 to 0. (+1/0) lies 3.56 eV above the valence-band top and 1.22 eV below the conduction-band bottom. No negative state was found to be stable in the gap.", "Counting from the valence-band top, the study from r²SCAN's energies, in the same gap, has (+1/0) at 3.87 eV.", "At a charge of +1, it has 2 Ti at 2.38 to 2.51 Å, 2 O at 2.84 to 2.89 Å and 2 Rb at 2.95 to 3.39 Å, where O had 2 Ti at 1.76 to 1.99 Å, 2 O at 2.78 to 2.92 Å and 2 Rb at 2.81 to 3.08 Å, and lies 0.7 Å off the site, and one Rb atom has moved 0.9 Å away from the defect's site. At a charge of 0, with one unpaired electron and 93% of the atoms' spin on one Ti, it has 2 Ti at 2.39 to 2.49 Å, 1 O at 2.83 Å and 1 Rb at 2.93 Å, where O had 2 Ti at 1.76 to 1.99 Å, 1 O at 2.78 Å and 1 Rb at 2.81 Å, and lies 0.8 Å off the site, and one Rb atom has moved 0.9 Å away from the defect's site.", "At a charge of 0, HSE06 leaves a force of 0.8 eV/Å, net of any in the perfect cell, on an atom, so that state might gain up to some tenths of an eV by relaxing.", "At a charge of −1 the extra electrons spread widely from each of the search's usual starting structures that settled in PBEsol, whose conduction band lies too low. A DX centre isn't ruled out."], "on_the_method": {"known_error": "Twenty donors' levels were 0.13 eV from measured ones on average, but the eight deeper than 0.1 eV were 0.3 off and the worst 1.2."}}, "run_times": {"this_property": ["Our DFT code, r²SCAN single point (64 atoms, 12 k-points): 22 s on 4 vCPUs (AMD EPYC).", "Our DFT code, HSE06 single point (64 atoms, 8 k-points): 4.4 min on 32 vCPUs (Intel Xeon).", "Our DFT code, r²SCAN single point with band energies (64 atoms, 45 k-points, bands at 4 k-points): 23 s on 16 vCPUs (AMD EPYC).", "Our DFT code, r²SCAN DFPT Γ-point phonons, permittivity and Born charges with their ground state (64 atoms, 12 k-points, further k-points of its own for the field's response): 13 min on 16 vCPUs (Intel Xeon).", "pydefect, finite-size charge corrections, 14 runs: 2 to 5 s each on 4 vCPUs, summing to 36 s.", "Its runs, timed or not, include those on the perfect crystal, and the semilocal search for the defect's structures."]}}